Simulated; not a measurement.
{"formula": "CaAg2SiTe4", "space_group": "I-42m", "property": "spin–orbit splittings at the band edges", "method": {"name": "r²SCAN with spin–orbit coupling", "program": "dft", "known_error": "In our tests on 11 semiconductors with no atom heavier than tellurium, r²SCAN's split-off energies were typically 5% under the measured ones (in Carrier and Wei, arXiv:cond-mat/0403409), while its gaps are usually too narrow, and its spin splittings have had only one test against measurement (Sakano et al., arXiv:1205.3005)."}, "notes": ["The bands, and so the gap, were made self-consistent with spin–orbit coupling, with no atom moved.", "Coordinates of k are in the reciprocal axes of the conventional cell.", "The remaining notes are on the crystal's structure and ground state.", "r²SCAN+rVV10 puts Cu's and Ag's filled d levels too high, so such a compound's gap is typically 0.6 to 1.1 eV too narrow, and can close."], "values": {"r²SCAN_gap_without_the_coupling_eV": 1.5, "r²SCAN_gap_with_the_coupling_eV": 1.47, "valence_top_at": "near k = (0.49, 0.48, 0)", "conduction_bottom_at": "zone-boundary point k = (0, 0, 1)", "valence_spin_splitting_meV": 18, "valence_spin_splitting_coefficient_α_eV_Å": 0.44, "conduction_spin_splitting_meV": 0, "conduction_spin_splitting_coefficient_α_eV_Å": "under 0.05"}, "structure": {"cell": {"a": 6.788, "c": 11.22}, "sites": [["Ag", "4d", 0, 0.5, 0.25], ["Ca", "2a", 0, 0, 0], ["Si", "2b", 0, 0, 0.5], ["Te", "8i", 0.2137, 0.2137, 0.3707]], "relaxed_in": "r²SCAN+rVV10", "starting_structure": "a calculated one from the Alexandria database"}, "ground_state": {"method": "r²SCAN+rVV10", "program": "dft", "energy_above_hull_meV_per_atom": 83, "magnetic_order": "none"}, "notes_on_the_results": {"notes": ["Without the coupling, neither edge is a threefold level that lies clear of the other bands, so no split-off energy is given.", "Spins at the valence edge: the band's two branches lie 18 meV apart. The edge lies 0.022 Å⁻¹ from the zone-boundary point k = (0.5, 0.5, 0), where time reversal makes them meet, and 4.5 meV higher than the band there. Near that point they part by 2αk, with a linear coefficient α of 0.44 eV Å along [1 1 0], 0.15 along [1 −1 0], and next to nothing at right angles to both. The spins keep mostly to one axis, along [1 −1 0]. Their component along it makes up 92% of their squared length, with each direction of k weighted by its splitting squared. The points that are equivalent to it, or nearly, have other axes, and over them all the share is 50%. Rashba's pattern makes up 23% of the spins' squared length, with the same weights.", "Spins at the conduction edge: the band's two branches lie within 1 meV of each other. Near the zone-boundary point k = (0, 0, 1) they have no splitting that is linear in k, or one with a coefficient under 0.05 eV Å."]}, "run_times": {"this_property": ["r²SCAN single point, 2 runs (8 atoms): 11 s (32 k-points) and 14 s (144 k-points) on 4 vCPUs (AMD EPYC).", "r²SCAN single point with band energies, 2 runs (8 atoms, 32 k-points): 10 s (bands at 20 k-points) and 26 s (bands at 42 k-points) on 4 vCPUs (AMD EPYC).", "r²SCAN+SOC single point with band energies (8 atoms, 32 k-points, with a search for the band edges over many further k-points): 39 s on 16 vCPUs (AMD EPYC).", "Together these used 14 vCPU-minutes."]}}